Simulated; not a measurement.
{"formula": "TlBiP2Se6", "space_group": "P2_1/c", "property": "spin–orbit splittings at the band edges", "method": {"name": "r²SCAN with spin–orbit coupling", "program": "dft", "known_error": "In our tests on 11 semiconductors with no atom heavier than tellurium, r²SCAN's split-off energies were typically 5% under the measured ones (in Carrier and Wei, arXiv:cond-mat/0403409), while its gaps are usually too narrow, and its spin splittings have had only one test against measurement (Sakano et al., arXiv:1205.3005)."}, "notes": ["The bands, and so the gap, were made self-consistent with spin–orbit coupling, with no atom moved.", "The crystal has an inversion, which with time reversal keeps every level twofold, so no band's spins are split.", "Coordinates of k are in the reciprocal axes of the conventional cell.", "The remaining notes are on the crystal's structure and ground state.", "Without spin–orbit coupling, the gap in r²SCAN+rVV10 of a compound of Pb, Bi or Po can be far wider than the real one, as it is in PbTe and Bi₂Te₃.", "With spin–orbit coupling a gap in r²SCAN+rVV10 is usually too narrow, so it needn't be nearer the real one than the gap without."], "caution": "The crystal's structure or ground state is in some doubt; see the notes after the results.", "values": {"r²SCAN_gap_without_the_coupling_eV": 1.51, "r²SCAN_gap_with_the_coupling_eV": 1.13, "valence_top_at": "near k = (0.5, 0.33, 0)", "conduction_bottom_at": "near k = (0, 0.21, 0)", "valence_spin_splitting_meV": 0, "valence_spin_splitting_coefficient_α_eV_Å": 0, "conduction_spin_splitting_meV": 0, "conduction_spin_splitting_coefficient_α_eV_Å": 0}, "measured": ["Measured: band gap 1.23 eV (powder, 295 K, diffuse reflectance).", "Measured: band gap 1.27 eV (powder, 295 K, diffuse reflectance)."], "structure": {"cell": {"a": 12.585, "b": 7.513, "c": 12.343, "beta": 113.65}, "sites": [["Tl", "4e", 0.0768, 0.0766, 0.3466], ["Bi", "4e", 0.3793, 0.6443, 0.6582], ["P", "4e", 0.2624, 0.5932, 0.306], ["P", "4e", 0.2617, 0.1296, 0.6835], ["Se", "4e", 0.0879, 0.2338, 0.6001], ["Se", "4e", 0.1627, 0.6953, 0.6839], ["Se", "4e", 0.1911, 0.0075, 0.9274], ["Se", "4e", 0.3294, 0.0063, 0.5604], ["Se", "4e", 0.3862, 0.1812, 0.3068], ["Se", "4e", 0.444, 0.6886, 0.3866]], "relaxed_in": "r²SCAN+rVV10", "starting_structure": "a measured one from the Crystallography Open Database"}, "ground_state": {"method": "r²SCAN+rVV10", "program": "dft", "energy_above_hull_meV_per_atom": 0, "magnetic_order": "none"}, "notes_on_the_results": {"notes": ["Without the coupling, neither edge is a threefold level that lies clear of the other bands, so no split-off energy is given.", "The remaining notes are on the crystal's structure and ground state.", "The ground state's band edges weren't searched for again with spin–orbit coupling, so its gap with that may be too wide."]}, "run_times": {"this_property": ["r²SCAN single point, 2 runs (40 atoms): 23 s (45 k-points) and 26 s (12 k-points) on 16 vCPUs (Intel Xeon).", "r²SCAN single point with band energies, 4 runs (40 atoms, 12 k-points): from 25 s (bands at 30 k-points) to 56 s (bands at 58 k-points) on 16 vCPUs, summing to 2.9 min.", "r²SCAN+SOC single point with band energies (40 atoms, 12 k-points, with a search for the band edges over many further k-points): 2.7 min on 16 vCPUs (Intel Xeon).", "Together these used 1.7 vCPU-hours."]}}